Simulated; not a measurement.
{"material": "amorphous Si₃₆Se₅₅Te₉", "family": "infrared chalcogenide glasses", "design": {"base": "Se", "second": "Te", "second_percent": 9, "third": "Si", "third_percent": 36, "fourth": null, "fourth_percent": 0}, "nominal_atomic_percent": {"Se": 55.0, "Si": 36.0, "Te": 9.0}, "method": "One cell of this glass, which learned potentials quenched from the melt and DFT then relaxed. One cell's values scatter about the glass's. The melts were cooled under a load, which was chosen to bring six trial glasses near their measured densities. So fast a quench leaves more disorder than a real glass has, and the composition may really crystallise or unmix. VASP then calculated the cells in r²SCAN+rVV10 at one k-point, without spin. A cell counts as relaxed if no force is over 0.15 eV/Å. A learned potential proposes how the ions follow a strain or a field, and directions in which it slides are pinned. That can leave one cell's modulus a fifth too high. The moduli are Voigt's averages, an upper bound. Neighbours are counted within 0.4 Å of the sum of their covalent radii but not across four-membered rings, and their means are over the atoms. The mean bond length averages each kind of bond's median. The formation energy is from the elements' crystals and molecules, whose runs had their own cutoff and k-meshes, with no correction. The electrons' responses are plain r²SCAN's. The spectrum is of independent electrons on a finer mesh, with the empty bands raised by HSE06's shift. Tauc's line is fitted where α is 100,000 to 400,000 per cm. The index is at 1550 nm, from that spectrum alone. The index leaves out the defects' absorption, below the Tauc gap or under 0.25 eV in r²SCAN. A nearly gapless cell's index can be a fifth from the others'.", "check_against_measurements": {"summary": "Against measurements on chalcogenide films and glasses, this method's mean error, and its root-mean-square error in a change, were: density 3% low and 4% (32 cases, and 1 with no value); Young's modulus 14% low and 20% (32 cases); index 7% high and 11% (18 cases); dielectric constant κ 4% high and 24% (8 cases, and 2 with no value); Tauc gap 22% low and 29% (27 cases). Over amorphous materials of all sorts, they were 1% high and 2% for 50 bond lengths, and 1% high and 13% for 53 coordination numbers. Between like materials the Tauc gap did no better than predicting no change. There were too few cases to judge dielectric constant κ. No formation energy or thermal conductivity was compared.", "properties": {"density": {"bar": "met", "least_change_taken_as_resolved": "10%"}, "Young's modulus": {"bar": "missed, with an error in a change of 20%, against a bar of 13% and 44% for predicting no change", "least_change_taken_as_resolved": "22%"}, "refractive index": {"bar": "missed, with an error in a change of 11%, against a bar of 3.5% and 22% for predicting no change", "least_change_taken_as_resolved": "13%"}, "mean bond length": {"bar": "missed, with an error in a change of 2.7% among films, against a bar of 2% and 22% for predicting no change", "least_change_taken_as_resolved": "4%"}, "mean coordination number": {"bar": "missed, with an error in a change of 13% (15% among films), against a bar of 10% and 69% for predicting no change", "least_change_taken_as_resolved": "17%"}}, "failed": {"Tauc gap, between like materials": "an error in a change of 29%, against a bar of 9% and 24% for predicting no change"}}, "atoms_in_the_cell": {"Se": 55, "Si": 36, "Te": 9}, "density_g_per_cm3": 3.376, "youngs_modulus_gpa": 14.955, "mean_coordination": 2.72, "mean_bond_length_angstrom": 2.327, "formation_energy_ev_per_atom": -0.324, "static_dielectric_constant": 6.303, "refractive_index": 2.213, "tauc_gap_ev": 2.41, "bulk_modulus_gpa": 10.525, "shear_modulus_gpa": 5.92, "electronic_dielectric_constant": 4.885, "hse06_gap_between_levels_at_gamma_ev": 1.73, "failures": [], "structure_from_the_learned_potential": {"cubic_cell_side_angstrom": 14.538, "positions_angstrom": {"Se": [[9.749, 11.662, 14.509], [11.721, 5.975, 9.435], [9.053, 3.72, 9.555], [11.745, 10.613, 7.019], [4.234, 9.178, 1.592], [4.03, 1.956, 3.814], [2.165, 4.85, 10.77], [5.307, 4.077, 12.646], [11.843, 11.117, 10.649], [2.846, 0.95, 12.759], [2.303, 13.998, 8.262], [7.978, 4.932, 0.373], [3.168, 8.037, 7.69], [1.335, 10.554, 13.934], [4.479, 1.868, 9.927], [6.226, 8.919, 9.747], [12.996, 13.906, 8.417], [12.656, 1.232, 2.336], [0.366, 13.273, 11.487], [0.434, 10.733, 8.443], [1.706, 5.003, 4.143], [12.363, 10.133, 2.77], [1.233, 8.418, 10.905], [0.547, 2.139, 9.648], [11.121, 4.732, 12.876], [1.4, 10.977, 2.858], [9.811, 13.697, 8.204], [3.746, 7.531, 13.17], [10.621, 12.956, 3.829], [0.194, 1.682, 5.46], [6.925, 4.089, 5.542], [11.771, 2.289, 7.909], [4.324, 10.797, 5.359], [8.105, 7.115, 7.136], [8.311, 11.614, 10.503], [6.919, 9.351, 13.452], [9.624, 1.883, 4.58], [3.185, 3.24, 7.097], [10.489, 5.29, 6.114], [6.742, 13.348, 4.192], [5.959, 13.293, 7.83], [5.133, 7.233, 4.624], [1.244, 14.317, 1.456], [5.617, 5.297, 9.171], [10.953, 0.06, 11.627], [8.482, 6.694, 11.653], [8.656, 6.944, 3.54], [5.591, 1.519, 0.604], [7.726, 9.966, 2.633], [0.67, 7.678, 1.74], [14.183, 4.876, 6.874], [12.845, 12.716, 14.28], [4.995, 4.926, 2.109], [13.661, 1.758, 13.312], [8.007, 10.687, 6.693]], "Si": [[4.053, 2.588, 13.827], [0.395, 14.403, 9.483], [4.816, 8.723, 6.294], [2.975, 6.966, 11.085], [6.89, 12.043, 2.278], [10.778, 4.312, 8.184], [11.281, 3.666, 4.719], [1.151, 1.285, 14.282], [6.142, 11.987, 5.947], [2.587, 9.384, 12.455], [7.177, 6.346, 5.173], [1.286, 3.619, 5.94], [6.737, 8.838, 7.567], [7.985, 12.403, 8.427], [5.675, 11.275, 13.342], [12.91, 11.624, 8.704], [10.096, 5.269, 10.887], [13.076, 14.187, 12.558], [10.591, 0.46, 2.862], [1.973, 9.48, 1.272], [8.958, 4.981, 2.434], [3.159, 3.819, 2.9], [4.549, 7.326, 9.391], [10.337, 12.792, 10.295], [14.451, 9.285, 3.213], [5.753, 2.765, 2.491], [7.821, 3.263, 3.609], [2.562, 1.704, 8.675], [9.466, 6.131, 13.627], [8.568, 9.785, 0.463], [8.122, 13.134, 0.568], [4.302, 4.055, 10.568], [12.836, 12.311, 3.347], [13.546, 13.759, 1.637], [13.945, 10.537, 6.391], [13.029, 3.022, 6.152]], "Te": [[11.456, 4.613, 2.39], [14.424, 12.716, 5.233], [2.012, 3.648, 0.526], [6.648, 13.551, 13.113], [10.448, 8.095, 0.343], [0.087, 8.318, 5.479], [4.019, 11.242, 11.486], [4.541, 11.702, 1.133], [9.07, 0.896, 0.923]]}}, "structure_relaxed_by_dft": {"cubic_cell_side_angstrom": 14.733, "positions_angstrom": {"Se": [[10.045, 11.913, 14.693], [10.901, 6.03, 9.466], [8.872, 3.336, 10.362], [12.005, 10.964, 6.876], [4.783, 8.407, 1.122], [3.638, 2.034, 3.645], [2.129, 5.249, 10.691], [5.242, 4.257, 12.699], [12.179, 11.238, 10.552], [2.984, 1.073, 12.797], [2.449, 14.388, 8.292], [7.973, 4.864, 0.565], [3.323, 8.102, 7.418], [1.835, 10.438, 14.561], [4.44, 2.202, 9.893], [6.126, 9.244, 9.784], [13.408, 14.083, 8.24], [13.136, 1.017, 2.257], [0.502, 13.406, 11.402], [0.488, 10.772, 8.283], [1.07, 4.874, 4.075], [13.323, 10.124, 2.15], [1.515, 9.058, 11.073], [0.552, 2.184, 9.792], [11.045, 4.993, 13.136], [2.304, 10.28, 3.259], [10.197, 13.847, 8.307], [4.075, 7.662, 13.036], [11.217, 12.667, 3.408], [14.425, 1.716, 5.829], [6.074, 4.662, 5.447], [11.932, 2.387, 8.673], [4.412, 11.44, 5.894], [8.012, 7.305, 7.111], [8.558, 11.947, 10.7], [7.086, 9.927, 13.636], [10.653, 0.856, 5.218], [2.911, 3.409, 7.0], [9.285, 4.035, 6.623], [7.226, 13.619, 4.314], [6.475, 13.866, 7.878], [5.415, 8.251, 4.301], [1.483, 14.35, 1.1], [5.66, 5.568, 9.269], [11.323, 14.704, 11.689], [8.125, 6.646, 12.115], [8.649, 6.877, 3.613], [5.634, 1.952, 0.61], [8.023, 10.276, 2.654], [1.014, 7.399, 1.71], [14.127, 4.98, 7.136], [13.275, 12.719, 14.239], [4.356, 5.236, 2.135], [13.926, 1.62, 13.329], [8.157, 10.955, 6.905]], "Si": [[4.046, 2.759, 13.947], [0.505, 14.653, 9.475], [4.945, 9.214, 6.265], [3.023, 7.362, 11.015], [7.12, 12.352, 2.343], [10.29, 3.956, 8.682], [10.956, 3.14, 5.315], [1.252, 1.255, 14.274], [6.447, 12.414, 6.084], [2.951, 9.656, 12.783], [6.947, 6.712, 5.099], [0.874, 3.647, 6.012], [6.801, 9.106, 7.638], [8.29, 12.694, 8.588], [5.837, 11.864, 13.902], [13.226, 11.821, 8.602], [9.737, 5.263, 11.28], [13.428, 14.246, 12.572], [11.157, 0.194, 3.086], [2.737, 8.979, 1.401], [8.594, 4.743, 2.8], [2.707, 3.887, 2.856], [4.556, 7.59, 9.296], [10.658, 12.932, 10.377], [0.402, 9.064, 3.124], [5.411, 3.189, 2.561], [7.274, 3.147, 4.014], [2.526, 1.921, 8.685], [9.314, 6.223, 14.037], [8.733, 10.118, 0.474], [8.49, 13.438, 0.699], [4.244, 4.368, 10.618], [13.447, 12.231, 3.003], [13.997, 13.827, 1.383], [14.171, 10.586, 6.236], [12.849, 3.129, 6.703]], "Te": [[11.103, 4.117, 3.001], [0.259, 12.587, 4.941], [1.849, 3.65, 0.329], [7.091, 14.005, 13.42], [10.435, 8.249, 0.304], [14.439, 8.249, 5.391], [4.253, 11.696, 11.966], [4.789, 12.313, 1.446], [9.41, 0.941, 1.396]]}}, "run_times": ["melt and quench on a learned NEP in LAMMPS, and an anneal on PET-MAD-S 1.6, 6 runs (100 atoms): 1,172 to 1,219 s each on 4 vCPUs (AMD EPYC).", "r²SCAN+rVV10 relaxation in VASP, 6 runs (100 atoms): 568 to 1,826 s each on 16 vCPUs (AMD EPYC, Intel Xeon).", "r²SCAN response to a field in VASP, 4 runs (100 atoms): 1,859 to 4,955 s each on 16 vCPUs (AMD EPYC, Intel Xeon).", "r²SCAN+rVV10 force constants in VASP, 4 runs (100 atoms): 650 to 988 s each on 16 vCPUs (AMD EPYC, Intel Xeon).", "r²SCAN+rVV10 elastic constants in VASP, 6 runs (100 atoms): 707 to 1,497 s each on 16 vCPUs (AMD EPYC, Intel Xeon).", "HSE06 levels in VASP, 4 runs (100 atoms): 179 to 211 s each on 16 vCPUs (AMD EPYC, Intel Xeon).", "r²SCAN optical spectrum in VASP, 4 runs (100 atoms): 378 to 912 s each on 16 vCPUs (AMD EPYC, Intel Xeon)."]}